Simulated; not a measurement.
{"formula": "Y4MgAu5", "space_group": "P4/mmm", "property": "orbital make-up of the electronic states", "method": {"name": "r²SCAN, with Löwdin's projections of the states", "program": "our DFT code", "known_error": "In our tests on 61 crystals, our DFT code and VASP agreed within 0.05 eV on a centre and 1 point on a share nine times in ten, but another choice of orbitals often changes a share by 10 to 60% of itself, and typically moves a centre by 0.1 eV, or by 0.3 for an early metal's d and 0.7 for a metal's p."}, "notes": ["Our DFT code projects the states on free atoms' orbitals, made orthogonal by Löwdin's method, and our own script averages over energy, so counts and shares are approximate.", "A shell's centre is the mean energy of the middle 80% of its filled states, over all its element's atoms, and its marks are the means around their 10% and 90% points. Its count includes its share of the bonds, so a formally empty shell has one too.", "Energies are from the Fermi level, and states are counted down to −12 eV, or −17 for Y 4d. A shell may have gaps between its marks, so its centre is a mean and needn't be a level. Weight in a distant band can pull a mark far out, and the centre too.", "Densities of states are of both spins, and are converged to about 5%, except beside narrow peaks and in dips. Those at the Fermi level are averaged over about 0.1 eV, so beside a steep edge they take in its tail.", "The d shell of Y is wide enough to take in part of the neighbours' states, so its weight in the filled states and at the Fermi level can be too high.", "These states are calculated without spin–orbit coupling, which would split Au 5d."], "caution": "Some of these results are doubtful; see the notes after them.", "values": {"filled_shells": {"Y 4d": {"electrons_per_atom": 2.2, "centre_eV": -2.69, "lower_mark_eV": -5.7, "upper_mark_eV": -0.3}, "Au 5d": {"electrons_per_atom": 9.6, "centre_eV": -5.05, "lower_mark_eV": -5.7, "upper_mark_eV": -4.1}}, "states_at_the_fermi_level_per_eV_per_atom": 0.51, "mean_states_per_eV_per_atom_in_ranges_from_the_fermi_level": {"−1.5 to 0 eV": 0.49, "−0.3 to 0 eV": 0.49, "0 to 0.3 eV": 0.53, "0 to 1.5 eV": 0.72}, "shares_at_the_fermi_level_percent": {"Y 4d": 53, "Au 5d": 7, "the rest": 40}, "states_at_the_fermi_level_per_eV_per_atom_of_its_element": {"Y 4d": 0.67, "Au 5d": 0.075}}, "structure": {"cell": {"a": 3.537, "c": 17.61}, "sites": [["Y", "2g", 0, 0, 0.1885], ["Y", "2g", 0, 0, 0.3966], ["Mg", "1a", 0, 0, 0], ["Au", "1d", 0.5, 0.5, 0.5], ["Au", "2h", 0.5, 0.5, 0.0883], ["Au", "2h", 0.5, 0.5, 0.2941]], "relaxed_in": "r²SCAN", "starting_structure": "a calculated one from the Alexandria database"}, "ground_state": {"method": "r²SCAN", "program": "our DFT code", "energy_above_hull_meV_per_atom": 54, "magnetic_order": "none"}, "notes_on_the_results": {"notes": ["Within 1.5 eV of the Fermi level the density of states, per eV and atom and averaged over about 0.1 eV, is highest (1.12) at +0.85 eV. It stays above half of that from +0.28 to +1.08 eV. Within 1.5 eV of the Fermi level it is lowest (0.30) at the lower end of that range.", "The rest of the states lies in shells that aren't named, such as most elements' outer s, or in no orbital, as between the atoms. At the Fermi level it is so large that the named shells are a poor description. Most metals' empty p shells aren't projected on, so their neighbours' counts and shares take in part of that weight."]}, "run_times": {"this_property": ["Our DFT code, r²SCAN single point with density of states (10 atoms, 300 k-points, 1,444-point k-mesh for the density of states): 14 s on 16 vCPUs (AMD EPYC)."]}}